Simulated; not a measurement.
{"formula": "In2GaTe4", "space_group": "I-42m", "property": "optical response and colour of a metal", "method": {"name": "r²SCAN+rVV10", "program": "dft", "known_error": "In our tests on 21 metals, its reflectance near 633 nm missed the measured one by 4 percentage points in the median, but by 19 to 28 in copper, TiN and AuAl₂, and in an earlier test by 38 in VN."}, "notes": ["The spectrum is that of independent particles, without local fields or spin–orbit coupling. The free electrons' damping isn't calculated, but taken as 0.1 eV. The transitions between bands are smeared by 0.1 eV, and their lifetimes, which would smooth peaks and dips, are left out.", "A reflectance is a flat surface's at normal incidence, and the colour is that of its mirror reflection in daylight. They and ε are means over polarisations. The film is free-standing and has that mean ε, and the sunlight is AM1.5G. The sphere is far smaller than the wavelength, and a value for a range is a mean over photon energy.", "The lowest plasmon is taken as the first energy at which ε₁ rises through zero with an ε₂ under 2, or under 5 if that zero is sharp. The strongest peak of energy loss can lie far higher. Over 8 eV ε₁ often grazes zero, so the plasmon can be many eV wide, and another zero could have counted. Its energy hasn't been tested against measurement."], "structure": {"cell": {"a": 6.957, "c": 10}, "sites": [["In", "4d", 0, 0.5, 0.25], ["Ga", "2a", 0, 0, 0], ["Te", "8i", 0.2481, 0.2481, 0.0997]], "relaxed_in": "r²SCAN+rVV10", "starting_structure": "a calculated one from the Alexandria database"}, "values": {"unscreened_plasma_energy_of_free_electrons_eV": 3.04, "least_unscreened_plasma_energy_over_polarisations_eV": 2.12, "polarisation_of_plasmon_and_onset": "across c", "lowest_plasmon_eV": 14.41, "interband_onset_eV": 0.58, "reflectance_percent": {"450 nm": 38, "550 nm": 32, "633 nm": 31, "650 nm": 30}, "permittivity_at_633_nm": {"ε1": 11, "ε2": 3.3}, "interband_ε2": {"0.5 eV": 0.51, "0.75 eV": 2.1, "1 eV": 2.2, "1.25 eV": 1.0, "1.5 eV": 0.79, "2 eV": 3.7, "3 eV": 13, "5 eV": 11}, "colour_CIELAB": {"L*": 64, "a*": 2, "b*": -7, "C*": 8}, "sunlight_absorbed_by_an_opaque_piece_percent": 69, "daylight_through_a_10_nm_film_percent": 50, "width_of_hyperbolic_range_eV": 0.04, "absorption_of_a_small_sphere_in_water_um2_per_um3": {"400 to 700 nm": 6.7, "700 to 1350 nm": 5.8}, "mean_interband_ε2_from_800_to_2500_nm": 1.5}, "ground_state": {"method": "r²SCAN+rVV10", "program": "dft", "energy_above_hull_meV_per_atom": 100, "magnetic_order": "none"}, "notes_on_the_results": {"notes": ["The free electrons' plasma energy is 3.04 eV (3.4 across c and 2.1 along c). The plasmon is given for light polarised across c, where the crystal conducts best. That polarisation's ε₁ first rises through zero at 1.10 eV, but with an ε₂ of 2.6 that is too damped to count as a plasmon. With such a loss a zero counts only if its width is under a fifth of its energy, and this one's width is 0.25 eV, which depends on the assumed damping. The lowest zero that is sharp, or has little loss, is the plasmon at 14.41 eV. By axis, the lowest plasmons are: none under 8 eV (a zero at 1.10 eV is too damped) across c and 0.70 eV along c.", "Up to 8 eV, the mean ε₂ of the transitions between bands has local peaks of 3.0 at 0.9 eV, 14 at 3.1 eV and 12 at 4.0 eV. For light polarised across c, the ε₂ of the transitions between bands first reaches 1 at 0.58 eV. A clear window, in which it stays under 1 just above the plasmon, is looked for only where the plasmon lies under 5 eV.", "Between 0.5 and 5 eV, a small sphere of it in water absorbs with its most prominent peak at 1.00 eV, where its cross-section for each volume is 18 μm² per μm³ and ε is −2.1 + 3.8i for the polarisation that absorbs most. By 5 eV that cross-section has risen further, to 40. The sphere's plasmon needs ε₁ near −3.5 and a small ε₂.", "From 4.49 eV to 6.02 eV, ε₁ is negative for one polarisation and positive for another, and that is the widest of several such stretches. But to count as hyperbolic it has to be larger in size than ε₂ in both, and no such range is 0.05 eV wide. Within that stretch it comes nearest at 5.72 eV, where ε is −4.8 + 8.0i across c and 2.3 + 8.1i along c."]}, "run_times": {"this_property": ["r²SCAN+rVV10 single point with independent-particle optics (7 atoms, 245 k-points, 117 bands, k·p interpolation between the k-points): 2.3 min on 4 vCPUs (AMD EPYC)."]}}